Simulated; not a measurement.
{"formula": "SnGe3O8", "space_group": "Immm", "property": "point defect", "of": {"defect": "Sb on Sn's site"}, "method": {"name": "r²SCAN supercell at one k-point, searched from several starting structures in PBEsol, relaxed in VASP, given its energies by single points in our DFT code, corrected for its size, and set against HSE06's band edges, with VASP's changes of energy in a larger supercell of 252 atoms", "program": "VASP 6.6.1 for the supercells' structures, with our DFT code for their energies, our DFT code for the band edges and the permittivity, and pydefect 0.10.1 for the correction", "known_error": "Twenty donors' levels were 0.15 eV from measured ones on average, but the seven deeper than 0.1 eV were 0.4 off and the worst 1.4; formation energies were 0.5 eV off for Schottky and Frenkel pairs, nearly all in halides, and a like calculation of neutral oxygen vacancies was 0.8 eV off; those tests had no larger supercell. All those tests but the oxygen vacancies' had VASP's energies for the supercells, and not our DFT code's. The cells weren't relaxed again in our DFT code, which would usually change the energies only slightly."}, "notes": ["Charges from +1 to −1 were calculated, in a supercell of 96 atoms whose images lie 10.8 Å apart. There, at one mean-value k-point, away from Γ, VASP relaxed eight defect structures with PBEsol, and then, with r²SCAN, the best at each charge that the defect held. A relaxation stops, often at its first step in the second functional, once it is predicted to gain under 4 meV more in the first or 8 meV in the second, and that gain is counted. One that runs out of steps may have up to 50 meV left. The size correction (after Kumagai and Oba) uses a static permittivity of 10.8 to 19.6 by axis.", "The remaining notes are on the crystal's structure and ground state.", "The gap of an oxide of Zn, Cd, In or tetravalent Sn in r²SCAN is often half the real one."], "caution": "Some of these results are doubtful; see the notes after them.", "structure": {"cell": {"a": 5.914, "b": 6.322, "c": 6.424}, "sites": [["Sn", "2a", 0, 0, 0], ["Ge", "2b", 0, 0.5, 0.5], ["Ge", "4f", 0.2527, 0.5, 0], ["O", "4i", 0, 0, 0.3144], ["O", "4j", 0.5, 0, 0.3107], ["O", "8n", 0.2667, 0.1998, 0]], "relaxed_in": "r²SCAN", "starting_structure": "an ordered model of a disordered alloy, made by putting other elements into a structure from the Materials Project or the Crystallography Open Database and relaxing it with the learned potential PET-OMat"}, "values": {"host_band_gap_eV": 3.28, "stable_charges": [1, 0], "further_charges_may_be_stable": true, "transition_levels": [{"charges": "+1/0", "above_valence_band_eV": 3.26, "below_conduction_band_eV": 0.02, "kind": "shallow donor"}], "formation_energy_with_fermi_level_at_valence_band_top_eV": {"+1": -2.72, "0": 0.54}, "formation_energy_with_fermi_level_in_mid_gap_eV": -1.08, "growth_for_these_energies": {"favours_the_defect": "most", "chemical_potentials_from_elements_at_0_K_eV": {"Sb": -2.3, "Sn": -3.41}, "in_equilibrium_with": ["the phases into which the crystal would decompose, in its place", "solid GeO₂ from the Materials Project", "solid SbO₂ from the Materials Project"]}}, "ground_state": {"method": "r²SCAN", "program": "our DFT code", "energy_above_hull_meV_per_atom": 42, "magnetic_order": "none"}, "notes_on_the_results": {"notes": ["Aligned by the mean electrostatic potential, HSE06's valence-band top lies 0.92 eV below r²SCAN's, and its conduction-band bottom 0.29 eV above r²SCAN's, whose gap is 2.07 eV with the supercell's settings. These values leave out spin–orbit coupling, which hardly changes the ground state's gap. Unless it is said below, a deep level stays put while those edges move, so its depth changes by that edge's shift.", "The formation energies and levels are from single points in our DFT code with r²SCAN, at the same k-point, on the structures that VASP relaxed: the perfect cell's and the defect's at a charge of +1. The elements' energies are our DFT code's too, as the chemical potentials are. The structures, the spins, the orbitals that decide which states count, the band masses and the changes in the larger supercell are VASP's. So are r²SCAN's own gap and band edges above.", "With r²SCAN, VASP also relaxed the states that are stable or nearly so in a larger supercell, of 252 atoms whose images lie 14.1 Å apart, and corrected them likewise. That changed their energies by 0.00 eV at +1. The results include those changes, while the structures and any other state's energy are the first cell's. Counting from the valence-band top, the first cell alone gave (+1/0) shallow, about 0.017 eV from the conduction-band bottom by a hydrogen-like model.", "The level (+1/0) is shallow: no deeper state of its electron was found by a search that began in PBEsol, and a hydrogen-like model with a calculated band mass of 0.25 free-electron masses binds it by roughly 0.017 eV.", "At a charge of +1, it has 6 O at 1.96 Å, where Sn had 6 O at 2.02 Å.", "These energies put the crystal 42 meV per atom above its competing phases of other formulas, so it is taken as level with them, which narrows the chemical potentials' range or fixes them.", "At a charge of −1 the extra electrons spread widely from each of the search's usual starting structures that settled in PBEsol, whose conduction band lies too low. So four distorted starting structures were relaxed again at a k-point where that band lies 0.73 eV higher. None gave a settled structure with those electrons localised in the gap. A DX centre isn't ruled out.", "O₂ is taken as no richer than at 1000 K and 1 bar, and all else is at 0 K. With the Fermi level less than 2.72 eV above the valence-band top its energy is below zero, so it would form until it had pushed the Fermi level back.", "Only the nearest neighbours are listed, so longer bonds may be left out. HSE06 often makes so wide a gap too narrow, by a few tenths of an eV or, in the widest, by over 2 eV, so levels may lie further from one edge or both than is given, and one just inside the true gap may be missed. The edges' error also passes into the formation energies of charged states, and of those with a shallow or localised carrier."]}, "run_times": {"this_property": ["Our DFT code, r²SCAN single point, 3 runs: from 5 s (12 atoms, 72 k-points) to 33 s (96 atoms, 1 k-point, charged cell) on 4 vCPUs (Intel Xeon), summing to 65 s.", "Our DFT code, HSE06 single point (12 atoms, 108 k-points): 17 s on 16 vCPUs (AMD EPYC).", "Our DFT code, r²SCAN single point with band energies (12 atoms, 192 k-points, bands at 4 k-points): 6 s on 4 vCPUs (AMD EPYC 9R45).", "Our DFT code, r²SCAN DFPT Γ-point phonons, permittivity and Born charges with their ground state (12 atoms, 5×5×5 k-mesh, further k-points of its own for the field's response): 95 s on 4 vCPUs (Intel Xeon 6975P-C).", "pydefect, finite-size charge corrections, 12 runs: 2 to 5 s each on 4 vCPUs (Intel Xeon), summing to 32 s.", "Its runs, timed or not, include those on the perfect crystal, and any on an element, but not those behind its hull of competing phases."]}}